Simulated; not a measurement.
{"formula": "Na3Tl3CoBr8", "space_group": "R-3m", "property": "refractive index and optical absorption", "method": {"name": "r²SCAN+U+rVV10 by independent particles, moved to HSE06's gap, without excitons, local fields, phonons or spin–orbit coupling", "program": "dft", "known_error": "We have no test on magnets, and in our tests on 54 other crystals with direct gaps over 1.2 eV, it missed the refractive index measured below the gap by 3% on average."}, "notes": ["In a magnet one shift for all transitions is crude, and those within an ion's own shell, which colour many such crystals, are missing. If p, d or f levels of Tl form a band edge, spin–orbit coupling mixes them, which can brighten a weak or forbidden transition, though not one that parity forbids, and can shrink the spread between polarisations.", "Spin–orbit coupling, which is left out, narrows the band gap by an estimated 0.05 eV, and may move the onsets by as much.", "The onsets share the error of HSE06's gap. In our tests on 44 magnetic insulators of 3d metals, HSE06 missed the measured gap, mostly an edge of absorption, by 0.7 eV on average, and was usually too wide.", "The remaining notes are on the crystal's structure and ground state.", "In our tests on five chlorides and bromides, the gap in r²SCAN with a U was up to 1.5 eV too narrow.", "r²SCAN+U+rVV10 can choose the wrong magnetic order, or give one to a crystal that really has none."], "structure": {"cell": {"a": 8.406, "c": 22.946}, "sites": [["Na", "9d", 0.5, 0, 0.5], ["Tl", "9e", 0.5, 0, 0], ["Co", "3b", 0, 0, 0.5], ["Br", "6c", 0, 0, 0.2377], ["Br", "18h", 0.1507, 0.8493, 0.565]], "relaxed_in": "r²SCAN+U+rVV10 (U = 2.3 eV on Co)", "starting_structure": "a calculated one from the Alexandria database"}, "values": {"refractive_index_at_long_wavelengths": 1.91, "electronic_permittivity": 3.66, "refractive_index_at_589_nm": 1.97, "refractive_index_at_589_nm_by_polarisation": {"across c": 1.93, "along c": 2.05}, "birefringence_at_long_wavelengths": 0.097, "birefringence_at_589_nm": 0.113, "abbe_number": 22, "onset_of_direct_absorption_at_1_per_μm_eV": 3.47, "onset_above_band_gap_eV": 0.3, "onset_of_direct_absorption_at_10_per_μm_eV": 4.89, "direct_absorption_at_589_nm_per_μm": 0, "efficiency_of_an_ideal_solar_cell_0.5_μm_thick_by_direct_absorption_percent": 1.5}, "ground_state": {"method": "r²SCAN+U+rVV10", "program": "dft", "energy_above_hull_meV_per_atom": 45, "magnetic_order": "antiferromagnetic"}, "notes_on_the_results": {"notes": ["Every transition is moved up by 0.81 eV, which makes the least direct gap 3.16 eV, as in HSE06. That is also its band gap.", "The transition across r²SCAN+U+rVV10's least direct gap is weak: its Kane energy 2|p|²/m is 0.04 eV, as a mean over polarisations (0.00 across c and 0.13 along c). The first transition at that point whose mean Kane energy is 1 eV or more lies 1.53 eV higher.", "Direct absorption that is under 1 per μm, but can still matter in a thick piece, begins at the least direct gap of 3.16 eV.", "Some polarisation reaches 1 per μm at 3.27 eV, and at 3.65 eV all of them do, a spread of 0.38 eV. By axis, it is first reached at 3.65 eV across c and 3.27 eV along c.", "Up to 10 eV, the mean ε₂, smoothed by 0.1 eV, has peaks of 4.8 at 5.8 eV, 5.2 at 6.8 eV and 3.9 at 9.4 eV.", "Sunlight (AM1.5G) offers 1.2 mA/cm² above the band gap of 3.16 eV, of which a film 500 nm thick on a mirror, with no reflection at its front, absorbs 0.6. With only the radiative loss of a perfect absorber with that gap, a film's efficiency would be 1.5%.", "The remaining notes are on the crystal's structure and ground state.", "The spins lie 8.4 Å or more apart and hardly couple, so they would be paramagnetic at all but the lowest temperatures."]}, "run_times": {"this_property": ["HSE06 single point with band energies (30 atoms, 8 k-points, bands at 4 k-points, spin-polarised): 51 s on 32 vCPUs (AMD EPYC).", "r²SCAN+U+rVV10 single point with independent-particle optics (30 atoms, 54 k-points, 311 bands, k·p interpolation between the k-points, spin-polarised): 3.8 min on 16 vCPUs (Intel Xeon).", "r²SCAN+U+rVV10 single point with independent-particle optics (30 atoms, 54 k-points, 1 k-point for the optics, 67 empty bands, spin-polarised): 86 s on 16 vCPUs (AMD EPYC).", "Together these used 1.9 vCPU-hours."]}}